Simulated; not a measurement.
{"formula": "CaSnGe2O6", "space_group": "C2/c", "property": "band gap", "method": {"name": "HSE06, without phonons or spin–orbit coupling, but for the values that name the coupling", "program": "dft", "known_error": "In our tests on 31 oxides and halides of Zn, Cd, Ga, In, Ge, Sn or Sb, HSE06's gap was nearly always narrower than the measured one, by 0.55 eV on average."}, "notes": ["HSE06's band edges were sought on its k-mesh, at points where the ground state's bands lie at or near their edges, and where its own levels pointed to a narrower gap. So a place that symmetry doesn't fix is usually taken from those bands, and is only rough.", "The change that spin–orbit coupling makes to the gap is from HSE06 made self-consistent with it.", "Coordinates of k are in the reciprocal axes of the conventional cell."], "structure": {"cell": {"a": 10.773, "b": 9.834, "c": 5.552, "beta": 103.75}, "sites": [["Ca", "4e", 0, 0.167, 0.25], ["Sn", "4e", 0, 0.6148, 0.25], ["Ge", "8f", 0.2143, 0.1056, 0.77], ["O", "8f", 0.1051, 0.2292, 0.6371], ["O", "8f", 0.134, 0.3319, 0.1375], ["O", "8f", 0.1627, -0.0155, 0.5122]], "relaxed_in": "r²SCAN", "starting_structure": "a calculated one from the Alexandria database"}, "values": {"band_gap_eV": 2.57, "gap_type": "indirect", "valence_top_at": "Γ", "conduction_bottom_at": "near k = (0.57, 0, 0.01)", "least_direct_gap_eV": 2.72, "least_direct_gap_at": "near k = (0.36, 0, 0.01)", "band_gap_with_spin_orbit_eV": 2.57, "least_direct_gap_with_spin_orbit_eV": 2.72}, "ground_state": {"method": "r²SCAN", "program": "dft", "energy_above_hull_meV_per_atom": 105, "band_gap_eV": 1.97, "band_gap_with_spin_orbit_eV": 1.96, "magnetic_order": "none"}, "run_times": {"this_property": ["HSE06 single point with band energies, 2 runs (20 atoms): 18 s (12 k-points, bands at 2 k-points) and 54 s (36 k-points, bands at 4 k-points) on 16 vCPUs (AMD EPYC).", "HSE06+SOC single point with band energies (20 atoms, 12 k-points, bands at 2 k-points): 1.9 min on 16 vCPUs (AMD EPYC).", "Together these used 50 vCPU-minutes."]}}